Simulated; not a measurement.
{"subject": "Diffusion of B in place of Si, with one Si vacancy, along the coincidence interface of tetragonal MoSi2(110) with O-terminated α-quartz SiO2(0001)", "series": ["Vacancies, alone or with a guest, diffusing along the coincidence interface of tetragonal MoSi2(110) with O-terminated α-quartz SiO2(0001), in which the moving element changes", "Diffusion of B in place of Si, with one Si vacancy, along interfaces of MoSi2 (C11b), in which the liner or cap changes"], "method": "Plane-wave PAW r²SCAN, at a cutoff of 540 eV, with no spin–orbit coupling, zero-point energy, tunnelling or entropy. The periodic cell has 260 sites and one defect, 13.6 Å from its images. Its size is fixed, as are the atoms at its second interface, 11.6 Å away. The perfect crystal's cell has 81 sites, and meshes that are about as dense. The perfect crystal's lowest form was also relaxed in r²SCAN in a cell of 432 sites. That changes its lowest energy by -0.71 eV in r²SCAN, -0.61 eV in PBEsol and -0.59 eV in RPBE, and the segregation energies count from there. The perfect crystal's barriers are still the smaller cell's. A learned potential proposed the defect's forms and the hops between them, some of several atoms at once, from 4.5 Å into the MoSi2, where heights are negative, to 1.0 Å beyond the interface. Any Si site of the SiO2 in that zone counted as the wire's do. The guest wasn't tried on the other sites of the SiO2 or inside that, where it may lie lower. An optimiser of ours then relaxed on r²SCAN's forces the forms that might be lowest, and the forms and saddles of the lowest routes, aiming at 0.03 eV/Å, on 2 k-points and with a Gaussian smearing of 0.25 eV. Those runs had no spin. For some lesser hop it found only a path that stays under the route's top, and no saddle. Hops in which atoms pass from site to site in a ring round the cell, or that take an antisite about half its width from the rest of the defect, were left out. Each relaxed hop was traced from end to end, in steps that move no atom by more than about 1 Å, so a short one may have no points but its ends and its top. No frequencies were calculated. Each energy is a single point on 16 k-points, with a search for lower electronic states, extrapolated from a smearing of 0.15 eV. There the program solves a few k-points and interpolates to the rest, and the search's trials take a coarser mesh. The other methods are such single points on r²SCAN's deciding structures, on 16 k-points, scaled to their own volume of MoSi2: PBEsol (510 eV, lengths × 0.9978) and RPBE (510 eV, lengths × 1.0101). Lengths, charges and moments are r²SCAN's. A route is a chain of hops that carries B on without end, at least partly along the named direction, and its migration barrier is its highest point over that defect's lowest form. A guest and its vacancy or extra atom travel together, within about half the cell's width, so routes on which they part are left out. Of the host's atoms only Si was sent from site to site, so forms and routes with antisites weren't sought, though any that turned up count. They could raise or lower the barrier. Each migration barrier counts from the lowest state in its own cell, so where the interface binds the mover it can have a higher one than the crystal and still carry more.", "known_errors": "In random cases without a gap, a second search, twice as hard and on another potential, changed the easiest direction's value by 0.03 eV on average (2% of the mean value), and by over 0.1 eV in 4 of 32, and the other direction's by 0.02 eV on average (1% of the mean value), and by over 0.1 eV in 3 of 32. In tests, mostly of metals' grain boundaries, a new search in a cell of about twice the area changed the easiest direction's value by 0.15 eV on average (8% of the mean value), and by over 0.1 eV in 7 of 12, and the other direction's by 0.13 eV on average (6% of the mean value), and by over 0.1 eV in 3 of 11. One ordered boundary or interface at 0 K isn't a real one, which is more disordered and has many routes. In MoSi2 and WSi2 a defect's energy can converge slowly with the cell's size. So a weak binding's sign may differ at a lower coverage. ", "lab_check": "This sort missed its lab check, of activation energies along wires' interfaces. Differences between liners or caps were off by 0.39 eV, or 128% of their measured size. Real liners and caps are often amorphous, and ours are crystals.", "clean_interface": {"method": "r²SCAN", "surface_cells_of_wire_and_partner": [9, 7], "angle_between_their_shortest_lattice_vectors_deg": 19.0, "wire_strain_percent": 0, "partner_principal_strains_percent": [4.4, 4.0], "wire_thickness_A": 11.6, "partner_thickness_A": 11.3, "wire_atoms_in_a_full_layer": 27, "wire_atoms_added_at_the_interface": 6, "wires_outer_layers": [{"atoms": 6, "spacing_from_the_partners_first_layer_A": 0.84}, {"atoms": 27, "spacing_from_the_partners_first_layer_A": 2.99}], "pairs_across_the_interface": {"Mo-O": {"shortest_A": 1.95, "within_2.64_A": {"pairs_per_nm2": 2.5, "mean_A": 2.26}}, "Mo-Si": {"shortest_A": 3.43}, "Si-O": {"shortest_A": 1.62, "within_2.12_A": {"pairs_per_nm2": 7.5, "mean_A": 1.64}}, "Si-Si": {"shortest_A": 2.95}}, "work_of_parting_one_layer_within_the_wire_J_m2": 3.98, "partner": "Every layer of it has distorted, by 0.36 to 0.96 Å.", "found_by": "learned potentials' searches over translations and the number of the wire's formula units, with the lowest forms relaxed in r²SCAN. The orientation and termination were chosen, and the interface was kept sharp.", "antisites": "The clean interface already has Mo on a site of the crystal's Si (1.3 Å from the plane). Sites here are named by their atoms in the clean cell. So a guest or vacancy in such an atom's place is really on the other sublattice, and its binding includes that antisite's removal, while the other element in its place restores the crystal's order."}, "in_the_perfect_crystal": [{"defect": "B in place of Si, with one Si vacancy", "searched": {"PET-MAD": {"starts": 42, "forms": 14, "paths": 50}, "r²SCAN": {"forms": 12, "paths": 2, "further_tops_looked_at": 2}}, "forms": [{"form": "A", "B": {"neighbours_A": {"Mo": [2.38, 2.51, 2.51, 2.57, 2.77], "Si": [2.41, 2.56, 2.61, 2.61, 2.66]}, "next_atom_beyond_those_A": 3.16, "Voronoi_volume_A3": 12.6, "from_the_nearest_Si_site_A": 0.15, "Bader_charge_e": -0.57}, "emptiest_Si_site_before_it_was_emptied": {"neighbours_A": {"Si": [2.58, 2.63, 2.63, 2.63, 2.63, 3.2, 3.2, 3.2, 3.2], "Mo": [2.6, 2.6, 2.6, 2.6, 2.62]}, "next_atom_beyond_those_A": 4.11, "Voronoi_volume_A3": 13.4}, "nearest_atom_to_that_site_now_A": 2.47, "B_to_that_A": 5.08, "over_the_lowest_form_eV": {"r²SCAN": 0.0}}, {"form": "B", "B": {"neighbours_A": {"Si": [2.4, 2.61, 2.61, 2.62, 2.62], "Mo": [2.5, 2.51, 2.51, 2.51, 2.76]}, "next_atom_beyond_those_A": 3.19, "Voronoi_volume_A3": 12.6, "from_the_nearest_Si_site_A": 0.14, "Bader_charge_e": -0.56}, "emptiest_Si_site_before_it_was_emptied": {"neighbours_A": {"Si": [2.58, 2.63, 2.63, 2.63, 2.63, 3.2, 3.2, 3.2, 3.2], "Mo": [2.6, 2.6, 2.6, 2.6, 2.62]}, "next_atom_beyond_those_A": 4.11, "Voronoi_volume_A3": 13.4}, "nearest_atom_to_that_site_now_A": 2.46, "B_to_that_A": 6.31, "over_the_lowest_form_eV": {"r²SCAN": 0.04}}, {"form": "C", "B": {"neighbours_A": {"Mo": [2.37, 2.52, 2.52, 2.7, 2.76], "Si": [2.43, 2.44, 2.53, 2.54]}, "next_atom_beyond_those_A": 3.08, "Voronoi_volume_A3": 13.5, "from_the_nearest_Si_site_A": 0.21, "Bader_charge_e": -0.6}, "emptiest_Si_site_before_it_was_emptied": {"neighbours_A": {"Si": [2.58, 2.63, 2.63, 2.63, 2.63, 3.2, 3.2, 3.2, 3.2], "Mo": [2.6, 2.6, 2.6, 2.6, 2.62]}, "next_atom_beyond_those_A": 4.11, "Voronoi_volume_A3": 13.4}, "nearest_atom_to_that_site_now_A": 2.47, "B_to_that_A": 2.84, "over_the_lowest_form_eV": {"r²SCAN": 0.08}}, {"form": "D", "B": {"neighbours_A": {"Si": [2.46, 2.59, 2.59, 2.59, 2.59, 3.19, 3.19, 3.19, 3.19], "Mo": [2.55, 2.55, 2.55, 2.55, 2.58]}, "next_atom_beyond_those_A": 4.06, "Voronoi_volume_A3": 12.7, "from_the_nearest_Si_site_A": 0.07, "Bader_charge_e": -0.54}, "emptiest_Si_site_before_it_was_emptied": {"neighbours_A": {"Si": [2.58, 2.63, 2.63, 2.63, 2.63, 3.2, 3.2, 3.2, 3.2], "Mo": [2.6, 2.6, 2.6, 2.6, 2.62]}, "next_atom_beyond_those_A": 4.11, "Voronoi_volume_A3": 13.4}, "nearest_atom_to_that_site_now_A": 2.47, "B_to_that_A": 5.31, "over_the_lowest_form_eV": {"r²SCAN": 0.09}}, {"form": "E", "B": {"neighbours_A": {"Si": [2.39, 2.46, 2.46, 2.7, 2.7], "Mo": [2.44, 2.44, 2.62, 2.62, 2.77]}, "next_atom_beyond_those_A": 3.2, "Voronoi_volume_A3": 12.7, "from_the_nearest_Si_site_A": 0.2, "Bader_charge_e": -0.61}, "emptiest_Si_site_before_it_was_emptied": {"neighbours_A": {"Si": [2.58, 2.63, 2.63, 2.63, 2.63, 3.2, 3.2, 3.2, 3.2], "Mo": [2.6, 2.6, 2.6, 2.6, 2.62]}, "next_atom_beyond_those_A": 4.11, "Voronoi_volume_A3": 13.4}, "nearest_atom_to_that_site_now_A": 2.46, "B_to_that_A": 3.06, "over_the_lowest_form_eV": {"r²SCAN": 0.1}}, {"form": "F", "B": {"neighbours_A": {"Si": [1.94, 1.94]}, "next_atom_beyond_those_A": 2.35, "Voronoi_volume_A3": 14.6, "from_the_nearest_Si_site_A": 1.64, "Bader_charge_e": -1.53}, "emptiest_Si_site_before_it_was_emptied": {"neighbours_A": {"Si": [2.58, 2.63, 2.63, 2.63, 2.63, 3.2, 3.2, 3.2, 3.2], "Mo": [2.6, 2.6, 2.6, 2.6, 2.62]}, "next_atom_beyond_those_A": 4.11, "Voronoi_volume_A3": 13.4}, "nearest_atom_to_that_site_now_A": 1.68, "B_to_that_A": 1.68, "over_the_lowest_form_eV": {"r²SCAN": 0.24}}], "main_hops": [{"hop": 1, "between_forms": ["E", "F"], "atoms_that_move_A": [["B", 1.59]], "B_at_the_top": {"neighbours_A": {"Si": [1.98, 1.98], "Mo": [2.34, 2.34, 2.52]}, "next_atom_beyond_those_A": 2.99, "Voronoi_volume_A3": 14.4, "Bader_charge_e": -1.37}, "top_over_its_two_ends_eV": {"r²SCAN": [0.14, 0.0]}, "top_over_the_lowest_form_eV": {"r²SCAN": 0.24}}, {"hop": 2, "between_forms": ["C", "E"], "atoms_that_move_A": [["Si", 2.44]], "Si_at_the_top": {"neighbours_A": {"Mo": [2.36, 2.45, 2.69], "Si": [2.39, 2.73, 2.86], "B": [2.6]}, "next_atom_beyond_those_A": 3.0, "Voronoi_volume_A3": 16.2, "Bader_charge_e": 0.07}, "top_over_its_two_ends_eV": {"r²SCAN": [0.54, 0.52]}, "top_over_the_lowest_form_eV": {"r²SCAN": 0.61}}], "lowest_route_in_any_direction": {"hops_in_a_repeat": 6, "repeat_A": 3.2, "highest_hop": 2, "migration_barrier_eV": {"r²SCAN": 0.61, "PBEsol": 0.61, "RPBE": 0.55}}}], "at_the_interface": [{"defect": "B in place of Si, with one Si vacancy", "searched": {"PET-MAD": {"starts": 292, "forms": 337, "paths": 485}, "r²SCAN": {"forms": 76, "paths": 47, "further_tops_looked_at": 34}}, "forms": [{"form": "A", "B": {"height_A": -0.2, "neighbours_A": {"O": [1.35]}, "next_atom_beyond_those_A": 2.15, "Voronoi_volume_A3": 13.0, "from_the_nearest_Si_site_A": 2.01, "Bader_charge_e": 0.36}, "emptiest_Si_site_before_it_was_emptied": {"height_A": -1.82, "neighbours_A": {"Si": [2.5, 2.56, 2.6, 2.65, 2.9, 3.12, 3.14], "Mo": [2.56, 2.59, 2.6, 2.65], "O": [2.89]}, "next_atom_beyond_those_A": 3.71, "Voronoi_volume_A3": 14.5}, "nearest_atom_to_that_site_now_A": 2.46, "B_to_that_A": 4.54, "over_the_lowest_form_eV": {"r²SCAN": 0.0}}, {"form": "B", "B": {"height_A": -3.29, "neighbours_A": {"Si": [2.01, 2.01], "Mo": [2.29, 2.33, 2.46]}, "next_atom_beyond_those_A": 3.05, "Voronoi_volume_A3": 14.0, "from_the_nearest_Si_site_A": 1.12, "Bader_charge_e": -1.28}, "emptiest_Si_site_before_it_was_emptied": {"height_A": -1.71, "neighbours_A": {"Si": [2.5, 2.64, 2.64, 2.65], "Mo": [2.6, 2.61, 2.62, 2.66]}, "next_atom_beyond_those_A": 3.23, "Voronoi_volume_A3": 17.4}, "nearest_atom_to_that_site_now_A": 2.21, "B_to_that_A": 2.21, "over_the_lowest_form_eV": {"r²SCAN": 2.16}}, {"form": "C", "B": {"height_A": -1.72, "neighbours_A": {"Si": [1.97, 2.1], "Mo": [2.32, 2.33, 2.36]}, "next_atom_beyond_those_A": 2.97, "Voronoi_volume_A3": 15.1, "from_the_nearest_Si_site_A": 0.68, "Bader_charge_e": -1.2, "moment_muB": 0.0}, "emptiest_Si_site_before_it_was_emptied": {"height_A": -4.04, "neighbours_A": {"Si": [2.56, 2.6, 2.61, 2.61, 2.64, 3.11, 3.16, 3.19, 3.23], "Mo": [2.56, 2.6, 2.61, 2.62, 2.63]}, "next_atom_beyond_those_A": 4.08, "Voronoi_volume_A3": 13.2}, "nearest_atom_to_that_site_now_A": 2.06, "B_to_that_A": 3.32, "host_atoms_well_off_their_sites": 1, "over_the_lowest_form_eV": {"r²SCAN": 2.46}}], "main_hops": [{"hop": 1, "between_forms": ["one that isn't listed", "one that isn't listed"], "atoms_that_move_A": [["Si", 2.5], ["B", 1.33]], "B_at_the_top": {"height_A": -2.83, "neighbours_A": {"Si": [1.98, 1.99, 2.02]}, "next_atom_beyond_those_A": 2.36, "Voronoi_volume_A3": 11.7, "Bader_charge_e": -1.83}, "top_over_the_lowest_form_eV": {"r²SCAN": 2.73}}, {"hop": 2, "between_forms": ["one that isn't listed", "one that isn't listed"], "atoms_that_move_A": [["Si", 1.73], ["Si", 1.18]], "Si_at_the_top": {"height_A": -2.27, "neighbours_A": {"B": [1.97], "Si": [2.26, 2.46], "Mo": [2.41, 2.44, 2.46]}, "next_atom_beyond_those_A": 3.01, "Voronoi_volume_A3": 14.8, "Bader_charge_e": 0.4}, "top_over_the_lowest_form_eV": {"r²SCAN": 2.77}}, {"hop": 3, "between_forms": ["one that isn't listed", "one that isn't listed"], "atoms_that_move_A": [["B", 2.57], ["Si", 2.26]], "B_at_the_top": {"height_A": -4.56, "neighbours_A": {"Si": [2.01, 2.13, 2.51], "Mo": [2.25, 2.4, 2.55]}, "next_atom_beyond_those_A": 2.79, "Voronoi_volume_A3": 12.3, "Bader_charge_e": -1.01}, "top_over_the_lowest_form_eV": {"r²SCAN": 2.82}}, {"hop": 4, "between_forms": ["C", "B"], "atoms_that_move_A": [["B", 2.45], ["Si", 1.33]], "B_at_the_top": {"height_A": -2.14, "neighbours_A": {"Si": [2.11, 2.31, 2.35], "Mo": [2.25, 2.3]}, "next_atom_beyond_those_A": 2.79, "Voronoi_volume_A3": 15.2, "Bader_charge_e": -0.75}, "top_over_its_two_ends_eV": {"r²SCAN": [0.51, 0.82]}, "top_over_the_lowest_form_eV": {"r²SCAN": 2.97}}], "lowest_route_along_[-111]": {"hops_in_a_repeat": 38, "repeat_A": {"[-111]": 6.81, "the normal to [-111]": 11.76}, "highest_hop": 4, "migration_barrier_eV": {"r²SCAN": 2.97, "PBEsol": 2.94, "RPBE": 3.02}}, "lowest_route_along_the_normal_to_[-111]": {"hops_in_a_repeat": 38, "repeat_A": {"[-111]": 6.81, "the normal to [-111]": 11.76}, "highest_hop": 4, "migration_barrier_eV": {"r²SCAN": 2.97, "PBEsol": 2.94, "RPBE": 3.02}}}], "result": {"in the perfect crystal": {"migration_barrier_eV": {"r²SCAN": 0.61, "PBEsol": 0.61, "RPBE": 0.55}}, "along [-111]": {"migration_barrier_eV": {"r²SCAN": 2.97, "PBEsol": 2.94, "RPBE": 3.02}}, "along the normal to [-111]": {"migration_barrier_eV": {"r²SCAN": 2.97, "PBEsol": 2.94, "RPBE": 3.02}}, "segregation_energy_eV_negative_if_bound": {"r²SCAN": -2.29, "PBEsol": -2.22, "RPBE": -2.49}, "easiest_top_over_the_lowest_state_in_the_perfect_crystal_eV": {"r²SCAN": 0.69, "PBEsol": 0.72, "RPBE": 0.53}, "easiest_direction_less_the_perfect_crystal_eV": {"r²SCAN": 2.36, "PBEsol": 2.32, "RPBE": 2.47}, "agreement": "The methods agree on the sign. In r²SCAN, PBEsol and RPBE the migration barrier is higher along the interface. They span 0.15 eV, or 6% of the largest.", "with_the_segregation_energy_counted": {"about": "That difference plus the segregation energy is the change in the activation energy of the flux that this defect carries, while it's dilute and in equilibrium with the perfect crystal. A strongly bound one soon fills its sites, and then gains less. Another defect may carry more.", "easiest_direction_less_the_perfect_crystal_eV": {"r²SCAN": 0.07, "PBEsol": 0.1, "RPBE": -0.02}, "agreement": "In r²SCAN and PBEsol that flux has a higher activation energy along the interface. In RPBE the difference is within 0.05 eV of zero. They span 0.12 eV, or 120% of the largest."}, "log10_rates": {"about": "The common logarithm of (kT/h) exp(−E/kT), per second, with that migration barrier as E. The prefactor is assumed, and entropies and correlation are left out, so it may be off by a few powers of ten. It's for a defect that is already there.", "at_100_C": {"easiest direction": {"r²SCAN": -27.2, "PBEsol": -26.8, "RPBE": -27.9, "spread": 1.1}, "perfect crystal": {"r²SCAN": 4.7, "PBEsol": 4.7, "RPBE": 5.5, "spread": 0.8}}, "at_400_C": {"easiest direction": {"r²SCAN": -9.1, "PBEsol": -8.9, "RPBE": -9.5, "spread": 0.6}, "perfect crystal": {"r²SCAN": 8.6, "PBEsol": 8.6, "RPBE": 9.0, "spread": 0.4}}}}, "structures": {"of": "B in place of Si, with one Si vacancy, at the interface, relaxed in r²SCAN", "cell_A": [[13.5521, 0.0, 0.0], [6.7438, 11.755, 0.0], [-0.2335, 0.089, 22.9267]], "interface_at_z_A": 11.46, "symbols": "Mo Mo Mo Mo Mo Mo Mo Mo Mo O O O O O O O O O O O O O O Si Si Si Si Si Si Si Si Si Si Si Si Si Si Si Si Si Si Si Si Si Si Si Si Si Mo Mo Mo Mo Mo Mo Mo Mo Mo Mo Mo Mo Mo Mo Mo Mo Mo Mo Mo Mo Mo Mo Mo Mo Mo Mo Mo Mo Mo Mo Mo Mo Mo Mo Mo Mo O O O O O O O O O O O O O O O O O O O O O O O O O O O O O O O O O O O O O O O O O O O O O O O O O O O O O O O O O O O O O O O O O O O O O O Mo Mo Si Si Si Si Si Si Si Si Si Si Si Si Si Si Si Si Si Si Si Si Si Si Si Si Si Si Si Si Si Si Si Si Si Si Si Si Si Si Si Si Si Si Si Si Si Si Si Si Si Si Si Si Si Si Si Si Si Si Si Si Si Si Si Si Si Si Si Si Si Si Si Si Si Si Si Si Si Si Si Si Si Si Si Si Si Si Si Si Si Si Si Si Si Si Si Si Si Si Si Si Si Si B", "lowest_form_A": [[9.69, 11.63, 0.64], [14.15, 11.67, 0.77], [5.17, 3.84, 0.82], [18.68, 11.58, 0.72], [9.67, 3.85, 0.74], [7.37, 7.8, 0.74], [14.16, 3.92, 0.7], [11.91, 7.84, 0.81], [16.52, 7.82, 0.68], [17.23, 10.8, 21.85], [2.8, 5.29, 21.49], [13.62, 8.91, 21.53], [11.55, 3.5, 20.9], [8.48, 7.14, 22.01], [7.43, 2.56, 21.69], [2.37, 0.24, 21.64], [16.38, 7.92, 21.61], [1.94, 2.75, 22.06], [11.59, 6.01, 21.66], [11.33, 1.36, 22.0], [6.74, 5.06, 21.74], [12.47, 11.17, 21.88], [7.2, 9.37, 21.97], [5.21, 1.28, 0.84], [2.94, 2.71, 0.67], [9.55, 1.26, 0.92], [7.4, 2.48, 0.44], [7.38, 5.06, 0.49], [5.2, 6.38, 0.85], [13.56, 1.62, 1.1], [11.52, 3.01, 22.49], [11.93, 5.32, 0.37], [9.69, 6.48, 0.52], [9.78, 9.14, 0.86], [7.35, 10.4, 0.46], [16.52, 5.21, 0.25], [14.22, 6.48, 0.78], [14.21, 8.98, 0.28], [11.92, 10.47, 0.47], [18.68, 9.07, 0.96], [16.35, 10.42, 0.34], [10.86, 0.27, 20.84], [16.52, 6.66, 20.63], [13.0, 10.16, 20.71], [11.74, 5.02, 20.39], [7.98, 8.31, 20.95], [7.0, 3.8, 20.74], [2.15, 1.63, 20.87], [10.79, 9.74, 3.02], [15.33, 9.72, 3.01], [6.29, 1.88, 3.02], [6.3, 9.72, 3.01], [10.84, 1.87, 2.98], [8.56, 5.82, 2.94], [1.8, 1.88, 2.88], [13.07, 5.84, 2.96], [4.04, 5.83, 3.01], [11.94, 7.76, 5.21], [16.45, 7.76, 5.25], [14.19, 11.67, 5.24], [7.43, 7.75, 5.22], [18.71, 11.69, 5.23], [9.7, 3.85, 5.2], [9.66, 11.7, 5.22], [14.21, 3.84, 5.18], [5.17, 3.85, 5.23], [13.08, 5.79, 7.47], [4.04, 5.8, 7.45], [15.32, 9.73, 7.49], [8.55, 5.79, 7.48], [6.29, 9.7, 7.44], [10.82, 1.91, 7.46], [10.8, 9.71, 7.46], [1.77, 1.9, 7.46], [6.35, 1.88, 7.47], [14.28, 3.83, 9.76], [5.14, 3.89, 9.68], [16.47, 7.81, 9.65], [9.72, 3.83, 9.8], [7.4, 7.72, 9.72], [18.73, 11.7, 9.66], [11.95, 7.73, 9.64], [9.54, 11.62, 9.68], [14.28, 11.6, 9.79], [15.38, 10.06, 12.57], [15.23, 5.03, 13.07], [11.28, 8.19, 13.14], [10.0, 3.67, 11.93], [6.35, 6.66, 12.99], [5.24, 1.46, 12.28], [0.77, 0.06, 12.73], [18.53, 8.88, 12.41], [3.46, 3.4, 12.37], [13.55, 7.09, 12.77], [12.47, 2.04, 12.59], [8.75, 5.88, 12.7], [7.42, 0.55, 13.26], [9.48, 10.22, 12.89], [16.42, 11.53, 14.52], [15.27, 7.01, 14.74], [11.44, 10.36, 14.56], [10.56, 4.83, 14.27], [6.7, 8.85, 14.37], [5.52, 3.34, 14.07], [14.34, 1.88, 14.53], [4.38, 7.44, 14.56], [3.44, 1.61, 14.25], [13.17, 5.31, 14.66], [12.31, 0.16, 14.43], [8.19, 3.64, 14.0], [14.12, 10.22, 14.85], [9.39, 8.57, 14.83], [18.01, 10.5, 16.37], [3.39, 5.69, 16.28], [12.52, 8.89, 16.4], [11.87, 3.82, 16.33], [7.65, 7.3, 16.21], [6.98, 2.23, 15.96], [2.28, 0.59, 16.35], [16.53, 8.31, 16.61], [2.42, 3.24, 16.03], [11.39, 6.45, 16.2], [10.81, 1.37, 16.24], [6.68, 4.85, 15.84], [12.63, 11.59, 16.51], [7.86, 9.95, 16.41], [16.24, 10.32, 18.29], [14.85, 4.91, 17.69], [10.73, 8.1, 18.12], [10.01, 3.11, 18.02], [6.09, 6.29, 17.98], [5.39, 1.81, 18.08], [7.27, 11.66, 18.18], [4.93, 8.74, 18.3], [3.75, 3.91, 18.18], [13.23, 7.03, 17.99], [12.46, 2.04, 18.17], [8.61, 5.32, 17.54], [7.9, 0.75, 17.9], [9.72, 10.57, 18.19], [9.57, 0.61, 19.93], [15.37, 6.71, 19.48], [11.72, 9.81, 19.78], [10.56, 5.32, 19.31], [6.86, 7.83, 19.91], [5.6, 3.52, 19.99], [0.76, 1.69, 20.04], [4.42, 6.7, 19.91], [3.42, 1.97, 19.91], [13.2, 5.12, 19.73], [18.9, 11.82, 19.91], [8.23, 4.04, 19.74], [14.14, 10.84, 19.81], [9.25, 8.9, 20.17], [11.94, 2.47, 10.78], [5.2, 9.07, 10.55], [13.07, 11.02, 2.91], [4.04, 0.56, 2.95], [17.55, 11.03, 2.89], [8.53, 0.55, 3.01], [8.57, 3.2, 2.92], [6.3, 4.47, 2.93], [8.56, 11.03, 2.9], [13.08, 0.47, 3.06], [13.05, 3.3, 2.93], [10.81, 4.5, 2.86], [10.82, 7.13, 2.94], [8.52, 8.41, 2.94], [4.05, 3.22, 2.97], [15.32, 4.52, 2.9], [15.36, 7.14, 2.92], [13.06, 8.45, 2.92], [6.31, 7.11, 2.98], [17.54, 8.41, 3.02], [14.2, 9.08, 5.19], [11.94, 10.38, 5.25], [5.17, 9.07, 5.23], [16.44, 10.37, 5.21], [9.72, 1.25, 5.21], [7.43, 2.54, 5.27], [9.68, 9.08, 5.21], [7.42, 10.36, 5.25], [0.68, 1.25, 5.21], [11.95, 2.55, 5.21], [11.94, 5.16, 5.21], [9.66, 6.44, 5.18], [5.19, 1.23, 5.21], [2.91, 2.54, 5.21], [2.91, 5.15, 5.22], [14.19, 6.46, 5.18], [7.44, 5.15, 5.2], [5.16, 6.45, 5.21], [15.34, 7.12, 7.47], [13.06, 8.42, 7.46], [6.29, 7.11, 7.48], [17.61, 8.43, 7.56], [17.61, 11.04, 7.48], [8.59, 0.58, 7.47], [10.8, 7.1, 7.44], [8.54, 8.4, 7.49], [8.53, 11.01, 7.49], [13.07, 0.58, 7.48], [13.07, 3.18, 7.52], [10.82, 4.47, 7.53], [13.06, 11.05, 7.58], [4.06, 0.58, 7.51], [4.09, 3.17, 7.52], [15.33, 4.48, 7.5], [8.58, 3.19, 7.52], [6.29, 4.48, 7.51], [2.94, 5.22, 9.7], [14.19, 6.44, 9.69], [7.46, 5.1, 9.72], [5.12, 6.45, 9.68], [14.18, 9.0, 9.73], [16.57, 10.35, 9.65], [12.03, 5.06, 9.74], [9.71, 6.42, 9.69], [9.72, 9.02, 9.72], [15.55, 4.01, 11.86], [14.15, 1.28, 9.69], [9.82, 1.26, 9.72], [11.82, 10.4, 9.79], [8.84, 11.34, 11.93], [2.95, 2.39, 9.65], [6.64, 0.75, 11.82], [7.35, 2.48, 9.73], [5.57, 7.96, 13.61], [4.43, 2.46, 13.28], [14.29, 6.11, 13.83], [13.33, 1.06, 13.55], [9.39, 4.45, 13.21], [15.05, 11.06, 13.83], [10.41, 9.34, 13.86], [17.76, 11.77, 15.39], [16.68, 7.11, 15.54], [12.69, 10.27, 15.6], [11.73, 5.1, 15.35], [7.89, 8.67, 15.44], [6.88, 3.51, 14.96], [2.21, 1.82, 15.3], [17.32, 9.47, 17.42], [2.72, 4.44, 17.06], [11.96, 7.6, 17.18], [11.29, 2.58, 17.19], [7.25, 5.92, 16.91], [6.54, 1.18, 17.12], [8.49, 11.14, 17.29], [5.56, 7.41, 19.03], [4.53, 2.79, 19.04], [14.17, 5.95, 18.73], [13.24, 0.95, 19.08], [9.35, 4.44, 18.66], [15.34, 11.5, 18.96], [10.35, 9.36, 19.07], [7.6, 6.72, 11.92], [12.26, 7.64, 11.97], [7.35, 10.32, 9.71], [15.1, 10.28, 11.27]], "top_of_the_easiest_route_A": [[9.69, 11.63, 0.64], [14.15, 11.67, 0.77], [5.17, 3.84, 0.82], [18.68, 11.58, 0.72], [9.67, 3.85, 0.74], [7.37, 7.8, 0.74], [14.16, 3.92, 0.7], [11.91, 7.84, 0.81], [16.52, 7.82, 0.68], [17.23, 10.8, 21.85], [2.8, 5.29, 21.49], [13.62, 8.91, 21.53], [11.55, 3.5, 20.9], [8.48, 7.14, 22.01], [7.43, 2.56, 21.69], [2.37, 0.24, 21.64], [16.38, 7.92, 21.61], [1.94, 2.75, 22.06], [11.59, 6.01, 21.66], [11.33, 1.36, 22.0], [6.74, 5.06, 21.74], [12.47, 11.17, 21.88], [7.2, 9.37, 21.97], [5.21, 1.28, 0.84], [2.94, 2.71, 0.67], [9.55, 1.26, 0.92], [7.4, 2.48, 0.44], [7.38, 5.06, 0.49], [5.2, 6.38, 0.85], [13.56, 1.62, 1.1], [11.52, 3.01, 22.49], [11.93, 5.32, 0.37], [9.69, 6.48, 0.52], [9.78, 9.14, 0.86], [7.35, 10.4, 0.46], [16.52, 5.21, 0.25], [14.22, 6.48, 0.78], [14.21, 8.98, 0.28], [11.92, 10.47, 0.47], [18.68, 9.07, 0.96], [16.35, 10.42, 0.34], [10.86, 0.27, 20.84], [16.52, 6.66, 20.63], [13.0, 10.16, 20.71], [11.74, 5.02, 20.39], [7.98, 8.31, 20.95], [7.0, 3.8, 20.74], [2.15, 1.63, 20.87], [10.79, 9.74, 3.01], [15.33, 9.73, 3.0], [6.29, 1.89, 3.02], [6.3, 9.73, 3.01], [10.84, 1.87, 2.98], [8.56, 5.83, 2.93], [1.8, 1.89, 2.88], [13.07, 5.84, 2.95], [4.04, 5.83, 3.0], [11.94, 7.76, 5.19], [16.45, 7.77, 5.24], [14.19, 11.69, 5.22], [7.42, 7.76, 5.23], [18.69, 11.69, 5.22], [9.7, 3.86, 5.19], [9.63, 11.69, 5.16], [14.2, 3.85, 5.17], [5.17, 3.86, 5.22], [13.08, 5.8, 7.46], [4.03, 5.81, 7.46], [15.31, 9.75, 7.46], [8.56, 5.79, 7.47], [6.28, 9.71, 7.49], [10.82, 1.93, 7.45], [10.81, 9.65, 7.44], [1.7, 1.94, 7.44], [6.39, 1.94, 7.47], [14.3, 3.82, 9.78], [5.13, 3.87, 9.66], [16.44, 7.84, 9.69], [9.75, 3.86, 9.79], [7.45, 7.71, 9.72], [18.7, 11.7, 9.65], [11.99, 7.73, 9.64], [9.57, 11.63, 9.65], [14.14, 11.71, 9.67], [15.79, 9.69, 12.89], [15.32, 4.94, 13.1], [11.35, 8.16, 13.16], [10.04, 3.69, 11.93], [6.32, 6.68, 12.92], [5.39, 1.33, 12.47], [0.82, 0.05, 12.73], [18.25, 8.81, 12.53], [3.58, 3.3, 12.28], [13.61, 7.0, 12.76], [12.49, 2.0, 12.59], [8.75, 5.87, 12.74], [7.64, 0.26, 13.18], [9.59, 10.22, 12.82], [16.47, 11.48, 14.66], [15.35, 6.96, 14.71], [11.5, 10.33, 14.55], [10.62, 4.83, 14.27], [6.7, 8.85, 14.3], [5.56, 3.36, 14.07], [14.37, 1.88, 14.52], [4.46, 7.34, 14.66], [3.48, 1.63, 14.28], [13.24, 5.27, 14.68], [12.36, 0.14, 14.45], [8.24, 3.62, 14.02], [14.18, 10.09, 14.89], [9.39, 8.59, 14.77], [18.11, 10.52, 16.46], [3.39, 5.72, 16.4], [12.51, 8.94, 16.48], [11.9, 3.86, 16.37], [7.64, 7.37, 16.22], [7.01, 2.29, 15.99], [2.3, 0.64, 16.38], [16.55, 8.36, 16.58], [2.42, 3.28, 16.01], [11.44, 6.48, 16.16], [10.89, 1.39, 16.25], [6.73, 4.92, 15.8], [12.69, 11.63, 16.43], [7.86, 10.02, 16.31], [16.25, 10.33, 18.29], [14.83, 4.87, 17.72], [10.73, 8.06, 18.14], [10.0, 3.12, 18.0], [6.1, 6.29, 17.97], [5.4, 1.78, 18.08], [7.26, 11.66, 18.17], [4.91, 8.72, 18.34], [3.74, 3.87, 18.2], [13.24, 7.02, 18.0], [12.47, 2.06, 18.21], [8.62, 5.37, 17.54], [7.92, 0.76, 17.9], [9.7, 10.53, 18.16], [9.57, 0.62, 19.94], [15.38, 6.71, 19.48], [11.72, 9.82, 19.78], [10.56, 5.32, 19.31], [6.86, 7.81, 19.92], [5.61, 3.51, 19.99], [0.76, 1.68, 20.03], [4.43, 6.68, 19.92], [3.44, 1.95, 19.93], [13.21, 5.13, 19.75], [18.9, 11.81, 19.91], [8.22, 4.06, 19.72], [14.14, 10.84, 19.8], [9.24, 8.91, 20.17], [11.96, 2.49, 10.78], [5.16, 9.11, 10.08], [13.07, 11.02, 2.92], [4.04, 0.57, 2.95], [17.55, 11.03, 2.89], [8.53, 0.55, 3.01], [8.57, 3.2, 2.91], [6.3, 4.48, 2.93], [8.56, 11.04, 2.92], [13.08, 0.47, 3.07], [13.05, 3.3, 2.93], [10.81, 4.5, 2.86], [10.82, 7.13, 2.94], [8.52, 8.41, 2.94], [4.05, 3.22, 2.98], [15.32, 4.53, 2.9], [15.36, 7.15, 2.92], [13.06, 8.46, 2.92], [6.31, 7.12, 2.98], [17.54, 8.42, 3.02], [14.19, 9.1, 5.2], [11.9, 10.42, 5.27], [5.17, 9.08, 5.24], [16.43, 10.38, 5.21], [9.72, 1.26, 5.2], [7.44, 2.55, 5.23], [9.67, 9.08, 5.19], [7.42, 10.37, 5.25], [0.67, 1.25, 5.21], [11.94, 2.56, 5.21], [11.95, 5.17, 5.2], [9.67, 6.45, 5.18], [5.16, 1.23, 5.29], [2.92, 2.5, 5.24], [2.91, 5.15, 5.23], [14.19, 6.47, 5.18], [7.44, 5.16, 5.2], [5.15, 6.46, 5.21], [15.33, 7.13, 7.44], [13.07, 8.43, 7.46], [6.3, 7.11, 7.5], [17.61, 8.45, 7.54], [17.58, 11.06, 7.5], [8.58, 0.6, 7.45], [10.82, 7.13, 7.44], [8.56, 8.42, 7.5], [8.59, 11.07, 7.45], [13.06, 0.6, 7.46], [13.08, 3.18, 7.52], [10.83, 4.48, 7.52], [12.97, 11.08, 7.53], [5.05, 0.95, 9.28], [4.09, 3.11, 7.47], [15.33, 4.49, 7.51], [8.59, 3.21, 7.51], [6.29, 4.5, 7.5], [2.94, 5.24, 9.72], [14.21, 6.46, 9.68], [7.47, 5.1, 9.72], [5.14, 6.44, 9.74], [14.16, 9.14, 9.76], [16.39, 10.48, 9.73], [12.06, 5.09, 9.75], [9.74, 6.45, 9.66], [9.84, 9.1, 9.75], [16.67, 8.75, 11.91], [14.15, 1.26, 9.66], [9.77, 1.28, 9.7], [8.89, 11.35, 11.9], [2.95, 2.38, 9.57], [6.71, 0.56, 11.88], [7.39, 2.54, 9.76], [5.55, 7.92, 13.63], [4.51, 2.41, 13.3], [14.37, 6.04, 13.82], [13.37, 1.04, 13.55], [9.43, 4.45, 13.22], [15.22, 10.82, 13.9], [10.46, 9.33, 13.83], [17.85, 11.77, 15.45], [16.71, 7.09, 15.59], [12.73, 10.26, 15.6], [11.78, 5.11, 15.35], [7.9, 8.71, 15.39], [6.92, 3.54, 14.96], [2.24, 1.84, 15.31], [17.34, 9.48, 17.44], [2.71, 4.43, 17.1], [11.97, 7.6, 17.2], [11.32, 2.61, 17.21], [7.27, 5.97, 16.9], [6.57, 1.2, 17.11], [8.49, 11.15, 17.27], [5.56, 7.39, 19.04], [4.54, 2.76, 19.05], [14.17, 5.94, 18.75], [13.25, 0.94, 19.08], [9.35, 4.46, 18.65], [15.34, 11.5, 18.96], [10.35, 9.35, 19.06], [7.63, 6.72, 11.92], [12.33, 7.63, 11.97], [7.4, 10.33, 9.75], [15.65, 3.96, 11.84], [11.6, 10.6, 9.33]]}, "run_times": ["search for forms and paths on the learned potential PET-MAD, 2 runs (259 atoms): 143 to 20,658 s each on 16 vCPUs (AMD EPYC, AMD EPYC 9755).", "r²SCAN relaxations of forms, paths and saddles in the DFT code, 40 runs (259 atoms): 12 to 626 s each on one H100.", "force constants on the learned potential PET-MAD, from which DFT's optimiser starts, 33 runs (259 atoms): 72 to 1,211 s each on 8 vCPUs (AMD EPYC, AMD EPYC 9755, Intel Xeon).", "search for forms and paths on the learned potential PET-MAD, 35 runs (80 to 259 atoms): 2 to 7,742 s each on 8 vCPUs (AMD EPYC, AMD EPYC 9755, Intel Xeon).", "r²SCAN single point, with a search for lower electronic states, in the DFT code, 10 runs (259 to 432 atoms): 58 to 103 s each on one H100.", "PBEsol stresses of the perfect crystal, for its lattice, in the DFT code (3 atoms): 20 s on 16 vCPUs (AMD EPYC).", "PBEsol single point, with a search for lower electronic states, in the DFT code, 4 runs (259 to 432 atoms): 22 to 36 s each on one H100.", "RPBE stresses of the perfect crystal, for its lattice, in the DFT code (3 atoms): 19 s on 16 vCPUs (AMD EPYC).", "RPBE single point, with a search for lower electronic states, in the DFT code, 4 runs (259 to 432 atoms): 20 to 39 s each on one H100.", "PBEsol single point, with a search for lower electronic states, in the DFT code (260 atoms): 483 s on 32 vCPUs (Intel Xeon).", "RPBE single point, with a search for lower electronic states, in the DFT code (260 atoms): 374 s on 32 vCPUs (AMD EPYC).", "r²SCAN relaxations of forms, paths and saddles in the DFT code, 6 runs (80 atoms): 425 to 662 s each on 8 vCPUs (AMD EPYC 9755).", "r²SCAN single point, with a search for lower electronic states, in the DFT code, 11 runs (80 to 81 atoms): 231 to 540 s each on 8 vCPUs (AMD EPYC, AMD EPYC 9755).", "PBEsol single point, with a search for lower electronic states, in the DFT code, 6 runs (80 to 81 atoms): 78 to 253 s each on 8 vCPUs (AMD EPYC, AMD EPYC 9755).", "RPBE single point, with a search for lower electronic states, in the DFT code, 6 runs (80 to 81 atoms): 99 to 253 s each on 8 vCPUs (AMD EPYC, AMD EPYC 9755).", "r²SCAN relaxation (80 atoms): 88 s on 8 vCPUs (AMD EPYC 9755).", "rev-vdW-DF2 stresses of the perfect crystal, for its lattice, in the DFT code (3 atoms): 36 s on 16 vCPUs (Intel Xeon).", "rev-vdW-DF2 single point, with a search for lower electronic states, in the DFT code, 2 runs (80 to 81 atoms): 112 to 154 s each on 8 vCPUs (AMD EPYC, AMD EPYC 9755).", "r²SCAN relaxation (431 atoms): 16 s on one H100.", "rev-vdW-DF2 single point, with a search for lower electronic states, in the DFT code, 2 runs (431 to 432 atoms): 23 to 34 s each on one H100."]}